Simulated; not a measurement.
{"step": "RhCl(PF3)2* → Rh(PF3)2* + Cl*", "covered_by": "NH*, 6 in the cell, or 3.8 a nm²", "face": "Rh(111)", "about": "Part of a network of reactions for the thermal atomic layer deposition of Rh on itself. The slab was cut from the crystal at rev-vdW-DF2's lattice (a = 3.811 Å), and is 6.6 Å thick, with its lowest 50% of atoms held. In rev-vdW-DF2's tests of this slab with Cl, CO and an adatom, a finer k-mesh than the energies' moved an energy of adsorption by up to 0.01 eV (0.6%), a wider cell (where the site was the same) by 0.04 eV (2.1%), and more held layers by 0.06 eV (3.0%), where the percentages are of those energies' mean size. The clean slab has no moment in rev-vdW-DF2, but r²SCAN+rVV10 has a magnetic state that is 3 meV an atom lower, which isn't used.", "method": "Plane-wave PAW DFT in our DFT code. rev-vdW-DF2 made the structures and vibrations, from starts that learned potentials proposed, and r²SCAN+rVV10, optB88-vdW and RPBE are single points on those structures. optB88-vdW is close kin to rev-vdW-DF2, so their agreement shows little. RPBE has no dispersion, so it binds large fragments too weakly, to the slab and to each other. A star marks what is adsorbed. Energies are electronic, with no zero-point energy unless they say so. PET-MAD ran with D3 dispersion. The slab is Rh100, with its lowest 50 atoms held, in a cell of 1.57 nm² by 25 Å, with a dipole correction. Its k-mesh is 2×2 shifted for structures and 3×3 for energies, which are extrapolated from a Gaussian smearing of 0.2 eV. Each energy had a search for lower electronic states. rev-vdW-DF2's also tested for a magnet, and the other methods have spin only where it found one. In a bond or a structure the slab's atoms are marked (s) and the layer's (l), and z is from the slab's highest atom under the layer alone. Atoms count as bonded within 1.22 times the sum of their covalent radii plus 0.1 Å, and hollows of different stacking aren't told apart. Wavenumbers are with the slab held still, so by the reduced mass the stretch of a bond to one of its atoms is too low, by up to about half where that atom is much the lighter. The layer is held still too, so the stretch of a heavy atom's bond to one of its light atoms can be several times too low. The layer's copies are spectators, and whatever the equation names is added to them. Every structure has that same count, which stay whole on the slab but are arranged anew, and its energy is taken against the layer alone, as its own search arranged it, which needn't be the lowest way. What is added can squeeze the spectators into the rest of a small cell, which can cost more than on a wide face at this coverage. Only a metal atom that is added, bare or in a complex, may bond to spectators, and not if one of its ligands is their like. Any other bond to one counts as another species, and so as another step. Whether such a layer would form, or last at a process's temperature, isn't tested here. Each reactant and product is at its lowest found, in a cell of its own with the whole layer. But RhCl(PF3)2* was sought by landing the free molecule, so a lower form may lie behind a barrier. A path may pass through such a form, and the values still count from the given one.", "the_layer_alone_in_rev-vdW-DF2": {"copies_by_their_bonds": {"N to 3 Rh": 6}}, "search": "The learned potential PET-MAD began 18 scans and 40 guesses with the bonds half made, tried tops in 64 further arrangements of the spectators, and refined the lowest. DFT tried 3 of its lowest paths, and a lower one may exist. Moves between sites, of the spectators too, are taken to be faster than the step.", "known_errors": ["Against 15 barriers of small molecules on Ru, Rh, Ir and NiAl, derived from measurements (three are those of functionals that match molecular beams, one of them RPBE), the mean absolute error was 0.41 eV (46% of the mean size) in rev-vdW-DF2, 0.50 (55%) in r²SCAN+rVV10, 0.35 (39%) in optB88-vdW and 0.16 (18%) in RPBE. On average rev-vdW-DF2 put the 7 from the gas 0.56 eV (77%) too low, the 5 splittings on the surface 0.29 eV (31%) too low and the 3 recombinations 0.28 eV (22%) too high. In rev-vdW-DF2, 29 differences between them of over 0.2 eV (0.87 on average) were 58% off, and 86% had the right sign. So rev-vdW-DF2 missed our pass mark (0.2 eV and 25%, with differences under 50% off and 85% right in sign). RPBE met it. Trends between faces are barely tested. No measured case had a halogen, a precursor or a large ligand, or was on Mo or a silicide.", "In all 26 whole reactions that were checked against tabulated enthalpies (of metal halides, carbonyls and RuO₄), all four methods put the way from the gaseous precursor to the film too far uphill, by a mean 1.6 to 1.9 eV a molecule (47% to 57% of the mean size). Their spread doesn't show this error, and how it's shared among the steps is unknown.", "That check is of clean faces. Among spectators only two values were checked, water's binding among O on Ru and CO's barrier to burning among O on Rh (with 0.44 of a layer, against the measured 0.5), and the mean absolute error was 0.18 eV (20% of the mean size) in rev-vdW-DF2, 0.33 (37%) in r²SCAN+rVV10, 0.18 (21%) in optB88-vdW and 0.27 (30%) in RPBE. These are too few for a pass.", "A lower arrangement may exist. A fragment that is no step's reactant has seldom had such a start.", "Of 161 random states and tops on covered faces, a search twice as long from another seed found one lower by over 0.1 eV for 29 (18%), by 1.12 eV at most, and only a higher one for 25. It found one for 1 of the 2 that had none.", "In 14 random cases with no spin in the narrower cells, VASP's r²SCAN+rVV10 gave the saddles' heights over their two ends within 0.008 eV of this program's on average (1.0% of their mean size), and 0.04 eV at worst."], "outcome": "The top is a saddle that was converged on DFT's forces, with a negative curvature along its mode. DFT relaxations from its two sides gave the structures before and after it. Those could stop at 0.05 eV/Å, so either may be a shelf and no true minimum.", "top_above_the_reactants_eV": {"covered": {"rev-vdW-DF2": 0.41, "r²SCAN+rVV10": 0.41, "optB88-vdW": 0.41, "RPBE": 0.34, "range": "0.07 eV, 18% of their mean size (0.00 eV without RPBE)"}, "clean": {"rev-vdW-DF2": 0.07, "r²SCAN+rVV10": 0.2, "optB88-vdW": 0.06, "RPBE": -0.13}}, "top_above_the_free_molecule_eV": {"covered": {"rev-vdW-DF2": -2.9, "r²SCAN+rVV10": -3.25, "optB88-vdW": -3.02, "RPBE": -1.17, "range": "2.08 eV, 80% of their mean size (0.35 eV without RPBE)", "signs": "agree"}, "clean": {"rev-vdW-DF2": -3.25, "r²SCAN+rVV10": -3.66, "optB88-vdW": -3.34, "RPBE": -1.61}}, "rise_of_the_top_from_the_clean_face_eV": {"rev-vdW-DF2": 0.35, "r²SCAN+rVV10": 0.41, "optB88-vdW": 0.31, "RPBE": 0.45, "range": "0.14 eV, 37% of their mean size (0.10 eV without RPBE)", "signs": "agree"}, "entrance": "PET-MAD pressed the molecule through the layer onto the slab and lifted it off in several ways, and DFT relaxed only the highest point of the lowest one or two, with the height of its centre held and springs that keep its bonds from stretching far, which can raise it. A point whose layer then moved by over 0.8 Å is passed over, so the easiest way in may be lower. It lay 3.7 Å from the slab, and at -0.21 eV against the free molecule in rev-vdW-DF2. So no clear barrier over the gas was seen, but the potential may hide one further in.", "rates": {"about": "By transition-state theory, at kT/h over the highest in free energy of the top and the two sides, with no tunnelling, diffusion or count of equivalent paths. Where two fragments meet, a constant is per site, and is to be multiplied by both coverages. The adsorbate's atoms vibrate harmonically on a rigid slab, with imaginary modes and those under 50 cm⁻¹ raised to that, which understates the entropy of what is loosely bound. They leave out the layer's own vibrations and the entropy of its arrangements. The products apart have no energy here, so no rise to them is counted.", "°C": [200, 300, 400], "forward": {"rev-vdW-DF2_zero_point_change_to_the_top_eV": -0.01, "rev-vdW-DF2_prefactor_over_the_top_at_300_°C_per_s": "7.7e+12", "log10_rate_constant_per_s": {"rev-vdW-DF2": [8.7, 9.4, 10.0], "r²SCAN+rVV10": [8.7, 9.4, 10.0], "optB88-vdW": [8.7, 9.4, 10.0], "RPBE": [9.4, 10.0, 10.5], "range": [0.7, 0.6, 0.5], "range_without_RPBE": [0.0, 0.0, 0.0]}}, "from_the_gas": {"about": "Of an ideal gas that is trapped at every collision, and then either leaves or takes this step, on 15 sites a nm². It assumes a free way to where the path begins, which may be a ready hole in the layer, so the real chance may be orders of magnitude lower.", "collisions_per_site_and_s_at_10_Pa": [4600.0, 4100.0, 3800.0], "log10_chance_per_collision_if_the_way_in_is_free": {"rev-vdW-DF2": [0.0, 0.0, 0.0], "r²SCAN+rVV10": [0.0, 0.0, 0.0], "optB88-vdW": [0.0, 0.0, 0.0], "RPBE": [0.0, 0.0, 0.0], "range": [0.0, 0.0, 0.0], "range_without_RPBE": [0.0, 0.0, 0.0]}}}, "in_rev-vdW-DF2": {"apart": {"RhCl(PF3)2*": "Rh to 3 Rh; Cl to 1 Rh"}, "along_the_path": {"before": {"eV_against_the_top_on_the_structures_mesh": -0.38, "parting_Rh1–Cl2_Å": 2.52, "bonded": "Rh to 3 Rh; Cl to 1 Rh"}, "top": {"eV_against_the_top_on_the_structures_mesh": 0.0, "parting_Rh1–Cl2_Å": 3.5, "bonded": "Rh to 3 Rh; Cl to 2 Rh"}, "after": {"eV_against_the_top_on_the_structures_mesh": -0.02, "parting_Rh1–Cl2_Å": 3.8, "bonded": "Rh to 3 Rh; Cl to 2 Rh"}}, "at_the_top": {"bonds_to_the_slab_Å": {"Rh1–Rh(s)": [2.57, 2.59, 2.76], "Cl2–Rh(s)": [2.38, 2.73]}, "own_bonds_Å": {"Rh1–P4": 2.17, "F3–P4": 1.59, "P4–F5": 1.59, "P4–F6": 1.59, "Rh1–P8": 2.16, "F7–P8": 1.59, "P8–F9": 1.6, "P8–F10": 1.6}, "bader_charge_e": -0.62, "bader_charges_e": {"Rh1": -0.1, "Cl2": -0.45, "F3": -0.8, "P4": 2.37, "F5": -0.79, "F6": -0.81, "F7": -0.79, "P8": 2.36, "F9": -0.81, "F10": -0.81}, "work_function_eV": {"the_layer_alone": 4.21, "with_it": 4.93}, "wavenumbers_cm-1": "58i 21 26 37 40 49 54 68 70 77 126 171 178 195 212 225 269 287 339 343 349 359 483 496 760 768 773 783 786 831", "to_the_nearest_spectators_Å": ["F10–H(l) 2.47", "F9–H(l) 2.48", "F3–H(l) 2.93"], "structure_Å": "Rh1 0.00 0.00 2.02; Cl2 -2.60 2.34 2.12; F3 -2.11 -2.10 3.41; P4 -0.58 -1.67 3.27; F5 -0.25 -1.67 4.82; F6 0.00 -3.13 2.98; F7 0.97 1.03 4.97; P8 1.26 1.08 3.41; F9 1.48 2.66 3.33; F10 2.81 0.70 3.51; Rh(s) -1.09 -0.93 -0.11; Rh(s) 1.59 -0.87 -0.06; Rh(s) 0.31 1.42 -0.12; Rh(s) -3.77 3.74 0.08; Rh(s) -2.37 1.45 -0.07; H(l) 4.29 2.18 2.19; H(l) 0.31 4.52 2.18; H(l) -2.35 -4.75 2.18"}}, "notes": ["Where a top lies below the reactants or the products, the barrier is only the rise to the higher of those."], "doubts": ["Some of these results are doubtful; see the notes after them."], "notes_on_the_results": {"doubts": ["On PET-MAD 7 of 56 starts of RhCl(PF3)2* broke up, so it may split where it reaches the slab, as most of those starts put it in a ready hole in the layer. Its state is only the lowest that stayed whole.", "On PET-MAD 12 of 64 starts of RhCl(PF3)2* on the clean face broke up, so it may split as it lands. Its state is only the lowest that stayed whole."]}, "run_times": ["a search for a fragment's layers with the learned potential PET-MAD (162 atoms): 2,649 s on 16 vCPUs (AMD EPYC).", "anneals by molecular dynamics, and relaxations with a learned potential, and not DFT (112 atoms): 134 s on one shared H100.", "relaxations with a learned potential, and not DFT (112 atoms): 1 s on one shared H100.", "rev-vdW-DF2 relaxation of a slab in our DFT code, 4 runs (112 atoms): 78 to 91 s each on 16 vCPUs (AMD EPYC).", "rev-vdW-DF2 single point on a slab in our DFT code, with a search for lower electronic states, 4 runs (112 to 122 atoms): 61 to 1,188 s each on 16 vCPUs (AMD EPYC).", "a search for a fragment's poses with the learned potential PET-MAD (110 atoms): 782 s on 16 vCPUs (AMD EPYC).", "a search for a step's saddles with the learned potential PET-MAD, 2 runs (110 to 122 atoms): 1,114 to 1,846 s each on 16 vCPUs (AMD EPYC, Intel Xeon).", "a search for a fragment's poses among spectators with the learned potential PET-MAD (122 atoms): 2,459 s on 16 vCPUs (Intel Xeon).", "rev-vdW-DF2 search for a saddle and its ends in our DFT code, with the learned potential PET-MAD choosing the steps (122 atoms): 6,905 s on 16 vCPUs (Intel Xeon).", "r²SCAN+rVV10 single point on a slab in our DFT code, with a search for lower electronic states, 2 runs (112 to 122 atoms): 282 to 804 s each on 16 vCPUs (AMD EPYC, Intel Xeon).", "optB88-vdW single point on a slab in our DFT code, with a search for lower electronic states, 2 runs (112 to 122 atoms): 129 to 138 s each on 16 vCPUs (AMD EPYC).", "RPBE single point on a slab in our DFT code, with a search for lower electronic states, 2 runs (112 to 122 atoms): 79 to 88 s each on 16 vCPUs (AMD EPYC).", "rev-vdW-DF2 force constants of an adsorbate by finite differences in our DFT code, 2 runs (122 atoms): 1,422 to 1,853 s each on 16 vCPUs (Intel Xeon)."]}